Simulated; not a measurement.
{"material": "amorphous Y₀.₈Al₀.₂O₁.₅ on GaN", "family": "amorphous insulators on GaN and silicon carbide", "design": {"channel": "GaN", "host": "Y", "guest": "Al", "share": 0.2, "nitrogen": 0}, "what": "one periodic stack of amorphous Y₀.₈Al₀.₂O₁.₅ and GaN(0001), with two interfaces", "formula": "Al9Ga120Y35H18N120O75", "method": "Quenched from the melt with the learned potential PET-MAD, and partly relaxed in r²SCAN with the channel's inner planes held. The barriers use this stack's line-up, HSE06 edges for the channel, and dielectric-dependent PBE0 edges for the vibrating glass. The channel is two mirrored halves, whose backs are capped with hydrogen and face each other across a gap.", "check_against_measurements": {"summary": "Barriers for holes were compared with 18 photoemission values from three groups, mostly of simple oxides on GaN. A change of insulator within one group's values was 0.63 eV off, against 1.03 eV for predicting no change, but among the metal oxides alone it was hardly better than predicting no change. Barriers for electrons failed the same check (1.6 eV off, no better than no change), and oxynitrides, the interface's own dipole and the other properties are unchecked.", "properties": {"barrier for holes": {"bar": "missed, with an error in a change of 0.63 eV, where 0.5 was allowed and predicting no change gives 1.03", "least_change_taken_as_resolved": "0.65 eV"}}, "failed": {"barrier for electrons": "an error in a change of 1.63 eV, against a bar of 0.50 and 1.60 for predicting no change"}}, "known_limit": "Against 12 measured cases on GaN and SiC, ten of this method's conduction edges were within about 0.8 eV, as often high as low. MgO's was about 3 eV too low, and that of an oxide of Al and Ti 1.5 eV too high. So a change in the barrier for electrons between insulators was no better than predicting none.", "caveats": ["By our own rule, a cell is partly crystallised if its cations' strongest Bragg peak is over half a perfect crystal's. Glassy ones have 0.15 to 0.4 of it, and some lie between.", "The hybrid's gaps of these glasses can miss those of real films by about 2 eV either way. Silica's is 9.9 eV against a measured 8.9 (Afanas'ev and Stesmans, 2000), and MgO's barriers on GaN are 2.3 eV for holes and 0.1 for electrons, against a measured 1.2 and 2.8 (Supardan and colleagues, 2019)."], "quench_ps": 13.8, "partly_crystallised": false, "strongest_bragg_peak_of_the_cations": 0.23, "barriers_ev": {"electrons": 2.199, "holes": 0.74}, "r2scan_gap_at_one_k_point_ev": 2.033, "largest_force_left_ev_angstrom": 0.209, "structure_from_learned_potential": {"lattice_angstrom": [[9.567, 5.524, 0.0], [-9.567, 5.524, 0.0], [0.0, 0.0, 47.974]], "sites_fractional": [["Ga", 1.0, 0.4969, 0.5875], ["Ga", 0.1695, 0.8357, 0.586], ["Ga", 0.9996, 0.9986, 0.5832], ["Ga", 0.1693, 0.3336, 0.5852], ["Ga", 0.3264, 0.6627, 0.5865], ["Ga", 0.3407, 0.1673, 0.5852], ["Ga", 0.499, 0.4992, 0.5832], ["Ga", 0.6552, 0.826, 0.583], ["Ga", 0.5044, 0.0017, 0.5868], ["Ga", 0.6713, 0.3397, 0.5858], ["Ga", 0.8312, 0.6708, 0.587], ["Ga", 0.834, 0.1658, 0.5762], ["N", 0.1628, 0.6646, 0.5725], ["N", 0.337, 1.0, 0.572], ["N", 0.1704, 0.1658, 0.5718], ["N", 0.3314, 0.4994, 0.5709], ["N", 0.4923, 0.8321, 0.5713], ["N", 0.5033, 0.3339, 0.5713], ["N", 0.6671, 0.666, 0.5706], ["N", 0.828, 0.995, 0.5708], ["N", 0.6685, 0.1702, 0.5713], ["N", 0.8377, 0.5055, 0.5727], ["N", 0.0009, 0.8326, 0.5717], ["N", 0.0015, 0.3339, 0.5712], ["Ga", 0.1665, 0.6666, 0.5317], ["Ga", 0.3334, 0.9996, 0.5313], ["Ga", 0.1681, 0.167, 0.531], ["Ga", 0.3334, 0.5007, 0.5307], ["Ga", 0.4978, 0.833, 0.5309], ["Ga", 0.5003, 0.3332, 0.5307], ["Ga", 0.6675, 0.666, 0.5304], ["Ga", 0.8327, 0.9973, 0.5294], ["Ga", 0.6641, 0.167, 0.53], ["Ga", 0.8345, 0.5014, 0.5318], ["Ga", 0.0002, 0.832, 0.5311], ["Ga", 0.0028, 0.3364, 0.53], ["N", 0.0, 0.5, 0.5174], ["N", 0.1667, 0.8333, 0.5174], ["N", 0.0, 0.0, 0.5174], ["N", 0.1667, 0.3333, 0.5174], ["N", 0.3333, 0.6667, 0.5174], ["N", 0.3333, 0.1667, 0.5174], ["N", 0.5, 0.5, 0.5174], ["N", 0.6667, 0.8333, 0.5174], ["N", 0.5, 0.0, 0.5174], ["N", 0.6667, 0.3333, 0.5174], ["N", 0.8333, 0.6667, 0.5174], ["N", 0.8333, 0.1667, 0.5174], ["Ga", 0.0, 0.5, 0.4766], ["Ga", 0.1667, 0.8333, 0.4766], ["Ga", 0.0, 0.0, 0.4766], ["Ga", 0.1667, 0.3333, 0.4766], ["Ga", 0.3333, 0.6667, 0.4766], ["Ga", 0.3333, 0.1667, 0.4766], ["Ga", 0.5, 0.5, 0.4766], ["Ga", 0.6667, 0.8333, 0.4766], ["Ga", 0.5, 0.0, 0.4766], ["Ga", 0.6667, 0.3333, 0.4766], ["Ga", 0.8333, 0.6667, 0.4766], ["Ga", 0.8333, 0.1667, 0.4766], ["N", 0.1667, 0.6667, 0.4632], ["N", 0.3333, 1.0, 0.4632], ["N", 0.1667, 0.1667, 0.4632], ["N", 0.3333, 0.5, 0.4632], ["N", 0.5, 0.8333, 0.4632], ["N", 0.5, 0.3333, 0.4632], ["N", 0.6667, 0.6667, 0.4632], ["N", 0.8333, 1.0, 0.4632], ["N", 0.6667, 0.1667, 0.4632], ["N", 0.8333, 0.5, 0.4632], ["N", 0.0, 0.8333, 0.4632], ["N", 1.0, 0.3333, 0.4632], ["Ga", 0.1667, 0.6667, 0.4224], ["Ga", 0.3333, 1.0, 0.4224], ["Ga", 0.1667, 0.1667, 0.4224], ["Ga", 0.3333, 0.5, 0.4224], ["Ga", 0.5, 0.8333, 0.4224], ["Ga", 0.5, 0.3333, 0.4224], ["Ga", 0.6667, 0.6667, 0.4224], ["Ga", 0.8333, 1.0, 0.4224], ["Ga", 0.6667, 0.1667, 0.4224], ["Ga", 0.8333, 0.5, 0.4224], ["Ga", 0.0, 0.8333, 0.4224], ["Ga", 1.0, 0.3333, 0.4224], ["N", 0.0, 0.5, 0.4091], ["N", 0.1667, 0.8333, 0.4091], ["N", 0.0, 0.0, 0.4091], ["N", 0.1667, 0.3333, 0.4091], ["N", 0.3333, 0.6667, 0.4091], ["N", 0.3333, 0.1667, 0.4091], ["N", 0.5, 0.5, 0.4091], ["N", 0.6667, 0.8333, 0.4091], ["N", 0.5, 0.0, 0.4091], ["N", 0.6667, 0.3333, 0.4091], ["N", 0.8333, 0.6667, 0.4091], ["N", 0.8333, 0.1667, 0.4091], ["Ga", 0.0, 0.5, 0.3683], ["Ga", 0.1667, 0.8333, 0.3683], ["Ga", 0.0, 0.0, 0.3683], ["Ga", 0.1667, 0.3333, 0.3683], ["Ga", 0.3333, 0.6667, 0.3683], ["Ga", 0.3333, 0.1667, 0.3683], ["Ga", 0.5, 0.5, 0.3683], ["Ga", 0.6667, 0.8333, 0.3683], ["Ga", 0.5, 0.0, 0.3683], ["Ga", 0.6667, 0.3333, 0.3683], ["Ga", 0.8333, 0.6667, 0.3683], ["Ga", 0.8333, 0.1667, 0.3683], ["N", 0.1667, 0.6667, 0.355], ["N", 0.3333, 1.0, 0.355], ["N", 0.1667, 0.1667, 0.355], ["N", 0.3333, 0.5, 0.355], ["N", 0.5, 0.8333, 0.355], ["N", 0.5, 0.3333, 0.355], ["N", 0.6667, 0.6667, 0.355], ["N", 0.8333, 1.0, 0.355], ["N", 0.6667, 0.1667, 0.355], ["N", 0.8333, 0.5, 0.355], ["N", 0.0, 0.8333, 0.355], ["N", 1.0, 0.3333, 0.355], ["H", 0.3333, 1.0, 0.3337], ["H", 0.1667, 0.1667, 0.3337], ["H", 0.3333, 0.5, 0.3337], ["H", 0.5, 0.8333, 0.3337], ["H", 0.6667, 0.6667, 0.3337], ["H", 0.6667, 0.1667, 0.3337], ["H", 0.8333, 0.5, 0.3337], ["H", 0.0, 0.8333, 0.3337], ["H", 1.0, 0.3333, 0.3337], ["Ga", 0.0075, 0.4988, 0.0004], ["Ga", 0.1726, 0.8326, 0.0006], ["Ga", 0.0032, 0.9989, 0.0071], ["Ga", 0.1728, 0.3289, 0.9988], ["Ga", 0.3366, 0.6664, 0.9984], ["Ga", 0.338, 0.1603, 0.9978], ["Ga", 0.5019, 0.5034, 0.9965], ["Ga", 0.6697, 0.8291, 0.0005], ["Ga", 0.5052, 0.9965, 0.0002], ["Ga", 0.6702, 0.3323, 0.0066], ["Ga", 0.8374, 0.6636, 0.9996], ["Ga", 0.8435, 0.1718, 0.9986], ["N", 0.1711, 0.6666, 0.0138], ["N", 0.3397, 0.9995, 0.0138], ["N", 0.1744, 0.1629, 0.0136], ["N", 0.3365, 0.4978, 0.0126], ["N", 0.5046, 0.8315, 0.0137], ["N", 0.5013, 0.3339, 0.0112], ["N", 0.6696, 0.6616, 0.013], ["N", 0.8366, 0.0017, 0.0136], ["N", 0.6728, 0.1658, 0.0132], ["N", 0.8382, 0.4981, 0.014], ["N", 0.0033, 0.8311, 0.0138], ["N", 0.0076, 0.3321, 0.0135], ["Ga", 0.1681, 0.6667, 0.0541], ["Ga", 0.3342, 0.0002, 0.054], ["Ga", 0.1694, 0.1684, 0.0546], ["Ga", 0.334, 0.5003, 0.0532], ["Ga", 0.4997, 0.8323, 0.054], ["Ga", 0.4983, 0.3342, 0.0538], ["Ga", 0.6662, 0.6652, 0.0536], ["Ga", 0.832, 0.0003, 0.0547], ["Ga", 0.6673, 0.1647, 0.0547], ["Ga", 0.8356, 0.5013, 0.0549], ["Ga", 0.0006, 0.8316, 0.055], ["Ga", 0.0013, 0.3331, 0.0538], ["N", 0.0, 0.5, 0.0675], ["N", 0.1667, 0.8333, 0.0675], ["N", 0.0, 0.0, 0.0675], ["N", 0.1667, 0.3333, 0.0675], ["N", 0.3333, 0.6667, 0.0675], ["N", 0.3333, 0.1667, 0.0675], ["N", 0.5, 0.5, 0.0675], ["N", 0.6667, 0.8333, 0.0675], ["N", 0.5, 0.0, 0.0675], ["N", 0.6667, 0.3333, 0.0675], ["N", 0.8333, 0.6667, 0.0675], ["N", 0.8333, 0.1667, 0.0675], ["Ga", 0.0, 0.5, 0.1083], ["Ga", 0.1667, 0.8333, 0.1083], ["Ga", 0.0, 0.0, 0.1083], ["Ga", 0.1667, 0.3333, 0.1083], ["Ga", 0.3333, 0.6667, 0.1083], ["Ga", 0.3333, 0.1667, 0.1083], ["Ga", 0.5, 0.5, 0.1083], ["Ga", 0.6667, 0.8333, 0.1083], ["Ga", 0.5, 0.0, 0.1083], ["Ga", 0.6667, 0.3333, 0.1083], ["Ga", 0.8333, 0.6667, 0.1083], ["Ga", 0.8333, 0.1667, 0.1083], ["N", 0.1667, 0.6667, 0.1216], ["N", 0.3333, 1.0, 0.1216], ["N", 0.1667, 0.1667, 0.1216], ["N", 0.3333, 0.5, 0.1216], ["N", 0.5, 0.8333, 0.1216], ["N", 0.5, 0.3333, 0.1216], ["N", 0.6667, 0.6667, 0.1216], ["N", 0.8333, 1.0, 0.1216], ["N", 0.6667, 0.1667, 0.1216], ["N", 0.8333, 0.5, 0.1216], ["N", 0.0, 0.8333, 0.1216], ["N", 1.0, 0.3333, 0.1216], ["Ga", 0.1667, 0.6667, 0.1624], ["Ga", 0.3333, 1.0, 0.1624], ["Ga", 0.1667, 0.1667, 0.1624], ["Ga", 0.3333, 0.5, 0.1624], ["Ga", 0.5, 0.8333, 0.1624], ["Ga", 0.5, 0.3333, 0.1624], ["Ga", 0.6667, 0.6667, 0.1624], ["Ga", 0.8333, 1.0, 0.1624], ["Ga", 0.6667, 0.1667, 0.1624], ["Ga", 0.8333, 0.5, 0.1624], ["Ga", 0.0, 0.8333, 0.1624], ["Ga", 1.0, 0.3333, 0.1624], ["N", 0.0, 0.5, 0.1758], ["N", 0.1667, 0.8333, 0.1758], ["N", 0.0, 0.0, 0.1758], ["N", 0.1667, 0.3333, 0.1758], ["N", 0.3333, 0.6667, 0.1758], ["N", 0.3333, 0.1667, 0.1758], ["N", 0.5, 0.5, 0.1758], ["N", 0.6667, 0.8333, 0.1758], ["N", 0.5, 0.0, 0.1758], ["N", 0.6667, 0.3333, 0.1758], ["N", 0.8333, 0.6667, 0.1758], ["N", 0.8333, 0.1667, 0.1758], ["Ga", 0.0, 0.5, 0.2165], ["Ga", 0.1667, 0.8333, 0.2165], ["Ga", 0.0, 0.0, 0.2165], ["Ga", 0.1667, 0.3333, 0.2165], ["Ga", 0.3333, 0.6667, 0.2165], ["Ga", 0.3333, 0.1667, 0.2165], ["Ga", 0.5, 0.5, 0.2165], ["Ga", 0.6667, 0.8333, 0.2165], ["Ga", 0.5, 0.0, 0.2165], ["Ga", 0.6667, 0.3333, 0.2165], ["Ga", 0.8333, 0.6667, 0.2165], ["Ga", 0.8333, 0.1667, 0.2165], ["N", 0.1667, 0.6667, 0.2299], ["N", 0.3333, 1.0, 0.2299], ["N", 0.1667, 0.1667, 0.2299], ["N", 0.3333, 0.5, 0.2299], ["N", 0.5, 0.8333, 0.2299], ["N", 0.5, 0.3333, 0.2299], ["N", 0.6667, 0.6667, 0.2299], ["N", 0.8333, 1.0, 0.2299], ["N", 0.6667, 0.1667, 0.2299], ["N", 0.8333, 0.5, 0.2299], ["N", 0.0, 0.8333, 0.2299], ["N", 1.0, 0.3333, 0.2299], ["H", 0.3333, 1.0, 0.2512], ["H", 0.1667, 0.1667, 0.2512], ["H", 0.3333, 0.5, 0.2512], ["H", 0.5, 0.8333, 0.2512], ["H", 0.6667, 0.6667, 0.2512], ["H", 0.6667, 0.1667, 0.2512], ["H", 0.8333, 0.5, 0.2512], ["H", 0.0, 0.8333, 0.2512], ["H", 1.0, 0.3333, 0.2512], ["O", 0.8589, 0.6616, 0.9624], ["O", 0.8975, 0.9426, 0.8498], ["O", 0.1644, 0.6802, 0.738], ["Y", 0.6492, 0.0803, 0.7603], ["Al", 0.4521, 0.96, 0.8873], ["Y", 0.0198, 0.3476, 0.8671], ["O", 0.2783, 0.4613, 0.9182], ["O", 0.9893, 0.6846, 0.6882], ["Y", 0.1895, 0.1685, 0.7071], ["O", 0.0003, 0.0831, 0.7355], ["O", 0.209, 0.5314, 0.8645], ["O", 0.7134, 0.6347, 0.781], ["Al", 0.8565, 0.6288, 0.7642], ["Al", 0.0286, 0.9672, 0.756], ["O", 0.6659, 0.978, 0.8347], ["O", 0.4313, 0.5801, 0.7813], ["O", 0.0003, 0.4834, 0.6261], ["Y", 0.0119, 0.4581, 0.7241], ["Y", 0.6593, 0.8643, 0.8737], ["O", 0.8516, 0.18, 0.9605], ["O", 0.4003, 0.3013, 0.7283], ["O", 0.4259, 0.8035, 0.8715], ["O", 0.656, 0.8588, 0.7844], ["O", 0.5604, 0.2017, 0.675], ["Y", 0.7268, 0.2116, 0.6498], ["O", 0.7944, 0.2447, 0.7319], ["O", 0.6311, 0.0264, 0.8965], ["Al", 0.3484, 0.982, 0.9479], ["Al", 0.4744, 0.6439, 0.6347], ["Y", 0.6273, 0.3128, 0.7176], ["O", 0.3576, 0.1715, 0.6241], ["O", 0.0422, 0.1767, 0.676], ["O", 0.9444, 0.7891, 0.7443], ["Y", 0.7285, 0.7022, 0.9326], ["O", 0.1711, 0.2922, 0.9619], ["O", 0.6901, 0.8332, 0.9632], ["Y", 0.2359, 0.3706, 0.8015], ["Y", 0.9954, 0.6626, 0.644], ["Y", 0.5261, 0.3682, 0.6502], ["O", 0.3531, 0.8668, 0.6873], ["O", 0.987, 0.4862, 0.9041], ["O", 0.0304, 0.2589, 0.824], ["Y", 0.8556, 0.1, 0.7048], ["Y", 0.7933, 0.6801, 0.7073], ["Al", 0.4119, 0.5971, 0.9386], ["O", 0.5492, 0.6938, 0.8388], ["O", 0.3602, 0.3962, 0.8394], ["O", 0.0881, 0.4214, 0.7646], ["O", 0.0138, 0.4985, 0.9628], ["O", 0.649, 0.9578, 0.7266], ["O", 0.4959, 0.5067, 0.6214], ["O", 0.1884, 0.8468, 0.9626], ["O", 0.9794, 0.0001, 0.6208], ["Y", 0.031, 0.6656, 0.936], ["Y", 0.1723, 0.8417, 0.712], ["O", 0.3963, 0.8189, 0.805], ["O", 0.8017, 0.9071, 0.9115], ["Y", 0.8705, 0.0485, 0.8119], ["O", 0.2073, 0.0261, 0.7441], ["O", 0.9905, 0.2006, 0.8997], ["O", 0.8259, 0.868, 0.6895], ["O", 0.5376, 0.0327, 0.6241], ["Y", 0.539, 0.8497, 0.6913], ["Y", 0.2487, 0.7191, 0.8427], ["O", 0.2032, 0.4647, 0.7033], ["Y", 0.882, 0.5637, 0.8726], ["Y", 0.9354, 0.7782, 0.8219], ["Y", 0.8032, 0.8794, 0.6464], ["Y", 0.1643, 0.1458, 0.6432], ["O", 0.4994, 0.5149, 0.9573], ["O", 0.3455, 0.6696, 0.9611], ["O", 0.7629, 0.6188, 0.8441], ["O", 0.9099, 0.3347, 0.6799], ["O", 0.8069, 0.5075, 0.7369], ["Y", 0.9512, 0.4131, 0.8001], ["Y", 0.3904, 0.2335, 0.862], ["Y", 0.1159, 0.4033, 0.6599], ["O", 0.9005, 0.7073, 0.9066], ["O", 0.1774, 0.8406, 0.6248], ["O", 0.0596, 0.7341, 0.8505], ["Y", 0.6932, 0.0011, 0.938], ["O", 0.4532, 0.0713, 0.8611], ["O", 0.3202, 0.6358, 0.6245], ["O", 0.3157, 0.2466, 0.7858], ["O", 0.9429, 0.6115, 0.7927], ["O", 0.5922, 0.6679, 0.7302], ["O", 0.7144, 0.016, 0.6668], ["O", 0.3359, 0.9361, 0.9137], ["O", 0.9859, 0.9563, 0.7914], ["Y", 0.4245, 0.4939, 0.7047], ["O", 0.569, 0.318, 0.8308], ["O", 0.4998, 0.6565, 0.6707], ["O", 0.2021, 0.0194, 0.6791], ["O", 0.8365, 0.6952, 0.6257], ["O", 0.223, 0.1376, 0.8953], ["Al", 0.5501, 0.8215, 0.8154], ["O", 0.6245, 0.4812, 0.6899], ["Y", 0.0007, 0.0103, 0.8904], ["Y", 0.6507, 0.1816, 0.8368], ["Al", 0.3623, 0.1835, 0.7575], ["Y", 0.3282, 0.2901, 0.929], ["O", 0.1478, 0.3121, 0.6224], ["Y", 0.2709, 0.65, 0.7726], ["Y", 0.0422, 0.3517, 0.9356], ["O", 0.7717, 0.1891, 0.7972], ["O", 0.3269, 0.3268, 0.6718], ["O", 0.5077, 0.0009, 0.9619], ["O", 0.1696, 0.5547, 0.811], ["O", 0.6197, 0.7957, 0.6205], ["O", 0.8556, 0.3715, 0.847], ["Al", 0.6024, 0.6944, 0.7663], ["Y", 0.3622, 0.9946, 0.6516], ["O", 0.5372, 0.6883, 0.9112], ["Y", 0.3987, 0.5441, 0.876], ["Y", 0.5781, 0.5101, 0.8187], ["O", 0.6827, 0.35, 0.6237], ["O", 0.475, 0.3927, 0.8936], ["O", 0.5099, 0.1623, 0.7539], ["O", 0.352, 0.1416, 0.9595]]}, "structure_after_r2scan": {"lattice_angstrom": [[9.567, 5.524, 0.0], [-9.567, 5.524, 0.0], [0.0, 0.0, 47.974]], "sites_fractional": [["Ga", 0.9979, 0.495, 0.587], ["Ga", 0.1699, 0.8375, 0.5859], ["Ga", 0.9959, 0.9949, 0.5833], ["Ga", 0.1667, 0.3317, 0.5849], ["Ga", 0.3256, 0.6642, 0.5853], ["Ga", 0.3392, 0.1674, 0.5851], ["Ga", 0.4976, 0.5018, 0.5839], ["Ga", 0.6564, 0.8263, 0.585], ["Ga", 0.5044, 0.003, 0.5869], ["Ga", 0.6681, 0.3411, 0.586], ["Ga", 0.8328, 0.6683, 0.5872], ["Ga", 0.8334, 0.1669, 0.5764], ["N", 0.1608, 0.6652, 0.5722], ["N", 0.3378, 0.0013, 0.5719], ["N", 0.1678, 0.1636, 0.5718], ["N", 0.3295, 0.4987, 0.5708], ["N", 0.4952, 0.8337, 0.5717], ["N", 0.5005, 0.3358, 0.5714], ["N", 0.6677, 0.6672, 0.5714], ["N", 0.8261, 0.9951, 0.5712], ["N", 0.6678, 0.172, 0.5715], ["N", 0.8358, 0.5024, 0.5723], ["N", 0.0007, 0.8316, 0.5714], ["N", 0.0012, 0.3338, 0.5707], ["Ga", 0.1658, 0.6667, 0.5316], ["Ga", 0.3335, 0.9997, 0.5313], ["Ga", 0.1677, 0.1666, 0.5311], ["Ga", 0.3331, 0.5003, 0.5308], ["Ga", 0.4988, 0.8334, 0.5313], ["Ga", 0.5, 0.3338, 0.531], ["Ga", 0.6677, 0.6665, 0.531], ["Ga", 0.8321, 0.997, 0.5298], ["Ga", 0.664, 0.1674, 0.5303], ["Ga", 0.8342, 0.501, 0.5318], ["Ga", 0.0001, 0.8317, 0.5312], ["Ga", 0.0027, 0.3365, 0.5299], ["N", 0.0, 0.5, 0.5174], ["N", 0.1667, 0.8333, 0.5174], ["N", 0.0, 0.0, 0.5174], ["N", 0.1667, 0.3333, 0.5174], ["N", 0.3333, 0.6667, 0.5174], ["N", 0.3333, 0.1667, 0.5174], ["N", 0.5, 0.5, 0.5174], ["N", 0.6667, 0.8333, 0.5174], ["N", 0.5, 0.0, 0.5174], ["N", 0.6667, 0.3333, 0.5174], ["N", 0.8333, 0.6667, 0.5174], ["N", 0.8333, 0.1667, 0.5174], ["Ga", 0.0, 0.5, 0.4766], ["Ga", 0.1667, 0.8333, 0.4766], ["Ga", 0.0, 0.0, 0.4766], ["Ga", 0.1667, 0.3333, 0.4766], ["Ga", 0.3333, 0.6667, 0.4766], ["Ga", 0.3333, 0.1667, 0.4766], ["Ga", 0.5, 0.5, 0.4766], ["Ga", 0.6667, 0.8333, 0.4766], ["Ga", 0.5, 0.0, 0.4766], ["Ga", 0.6667, 0.3333, 0.4766], ["Ga", 0.8333, 0.6667, 0.4766], ["Ga", 0.8333, 0.1667, 0.4766], ["N", 0.1667, 0.6667, 0.4632], ["N", 0.3333, 1.0, 0.4632], ["N", 0.1667, 0.1667, 0.4632], ["N", 0.3333, 0.5, 0.4632], ["N", 0.5, 0.8333, 0.4632], ["N", 0.5, 0.3333, 0.4632], ["N", 0.6667, 0.6667, 0.4632], ["N", 0.8333, 1.0, 0.4632], ["N", 0.6667, 0.1667, 0.4632], ["N", 0.8333, 0.5, 0.4632], ["N", 0.0, 0.8333, 0.4632], ["N", 1.0, 0.3333, 0.4632], ["Ga", 0.1667, 0.6667, 0.4224], ["Ga", 0.3333, 1.0, 0.4224], ["Ga", 0.1667, 0.1667, 0.4224], ["Ga", 0.3333, 0.5, 0.4224], ["Ga", 0.5, 0.8333, 0.4224], ["Ga", 0.5, 0.3333, 0.4224], ["Ga", 0.6667, 0.6667, 0.4224], ["Ga", 0.8333, 1.0, 0.4224], ["Ga", 0.6667, 0.1667, 0.4224], ["Ga", 0.8333, 0.5, 0.4224], ["Ga", 0.0, 0.8333, 0.4224], ["Ga", 1.0, 0.3333, 0.4224], ["N", 0.0, 0.5, 0.4091], ["N", 0.1667, 0.8333, 0.4091], ["N", 0.0, 0.0, 0.4091], ["N", 0.1667, 0.3333, 0.4091], ["N", 0.3333, 0.6667, 0.4091], ["N", 0.3333, 0.1667, 0.4091], ["N", 0.5, 0.5, 0.4091], ["N", 0.6667, 0.8333, 0.4091], ["N", 0.5, 0.0, 0.4091], ["N", 0.6667, 0.3333, 0.4091], ["N", 0.8333, 0.6667, 0.4091], ["N", 0.8333, 0.1667, 0.4091], ["Ga", 0.0, 0.5, 0.3683], ["Ga", 0.1667, 0.8333, 0.3683], ["Ga", 0.0, 0.0, 0.3683], ["Ga", 0.1667, 0.3333, 0.3683], ["Ga", 0.3333, 0.6667, 0.3683], ["Ga", 0.3333, 0.1667, 0.3683], ["Ga", 0.5, 0.5, 0.3683], ["Ga", 0.6667, 0.8333, 0.3683], ["Ga", 0.5, 0.0, 0.3683], ["Ga", 0.6667, 0.3333, 0.3683], ["Ga", 0.8333, 0.6667, 0.3683], ["Ga", 0.8333, 0.1667, 0.3683], ["N", 0.1667, 0.6667, 0.355], ["N", 0.3333, 1.0, 0.355], ["N", 0.1667, 0.1667, 0.355], ["N", 0.3333, 0.5, 0.355], ["N", 0.5, 0.8333, 0.355], ["N", 0.5, 0.3333, 0.355], ["N", 0.6667, 0.6667, 0.355], ["N", 0.8333, 1.0, 0.355], ["N", 0.6667, 0.1667, 0.355], ["N", 0.8333, 0.5, 0.355], ["N", 0.0, 0.8333, 0.355], ["N", 1.0, 0.3333, 0.355], ["H", 0.3333, 1.0, 0.3337], ["H", 0.1667, 0.1667, 0.3337], ["H", 0.3333, 0.5, 0.3337], ["H", 0.5, 0.8333, 0.3337], ["H", 0.6667, 0.6667, 0.3337], ["H", 0.6667, 0.1667, 0.3337], ["H", 0.8333, 0.5, 0.3337], ["H", 0.0, 0.8333, 0.3337], ["H", 1.0, 0.3333, 0.3337], ["Ga", 0.005, 0.5015, 0.9999], ["Ga", 0.1684, 0.833, 0.0006], ["Ga", 0.0016, 0.0009, 0.0066], ["Ga", 0.168, 0.3298, 0.9985], ["Ga", 0.3336, 0.6681, 0.9987], ["Ga", 0.3349, 0.1623, 0.998], ["Ga", 0.4984, 0.5055, 0.9964], ["Ga", 0.6672, 0.8326, 0.0003], ["Ga", 0.5007, 0.9976, 0.9999], ["Ga", 0.6682, 0.3338, 0.0062], ["Ga", 0.8331, 0.6652, 0.9994], ["Ga", 0.8404, 0.1736, 0.9984], ["N", 0.1685, 0.6683, 0.0139], ["N", 0.3361, 0.0007, 0.0138], ["N", 0.1722, 0.1652, 0.0136], ["N", 0.333, 0.4986, 0.0125], ["N", 0.5018, 0.8336, 0.0138], ["N", 0.4996, 0.336, 0.0112], ["N", 0.666, 0.6641, 0.0129], ["N", 0.8355, 0.0041, 0.0135], ["N", 0.6693, 0.1666, 0.0132], ["N", 0.8357, 0.5001, 0.0138], ["N", 0.9998, 0.8323, 0.0138], ["N", 0.0044, 0.3345, 0.0134], ["Ga", 0.1677, 0.6668, 0.0539], ["Ga", 0.3338, 0.0002, 0.0539], ["Ga", 0.1691, 0.1686, 0.0545], ["Ga", 0.3333, 0.5003, 0.053], ["Ga", 0.4993, 0.8327, 0.0539], ["Ga", 0.498, 0.3344, 0.0536], ["Ga", 0.6658, 0.6656, 0.0534], ["Ga", 0.832, 0.0006, 0.0545], ["Ga", 0.6669, 0.1648, 0.0544], ["Ga", 0.8355, 0.5015, 0.0546], ["Ga", 0.0002, 0.8319, 0.0547], ["Ga", 0.001, 0.3336, 0.0536], ["N", 0.0, 0.5, 0.0675], ["N", 0.1667, 0.8333, 0.0675], ["N", 0.0, 0.0, 0.0675], ["N", 0.1667, 0.3333, 0.0675], ["N", 0.3333, 0.6667, 0.0675], ["N", 0.3333, 0.1667, 0.0675], ["N", 0.5, 0.5, 0.0675], ["N", 0.6667, 0.8333, 0.0675], ["N", 0.5, 0.0, 0.0675], ["N", 0.6667, 0.3333, 0.0675], ["N", 0.8333, 0.6667, 0.0675], ["N", 0.8333, 0.1667, 0.0675], ["Ga", 0.0, 0.5, 0.1083], ["Ga", 0.1667, 0.8333, 0.1083], ["Ga", 0.0, 0.0, 0.1083], ["Ga", 0.1667, 0.3333, 0.1083], ["Ga", 0.3333, 0.6667, 0.1083], ["Ga", 0.3333, 0.1667, 0.1083], ["Ga", 0.5, 0.5, 0.1083], ["Ga", 0.6667, 0.8333, 0.1083], ["Ga", 0.5, 0.0, 0.1083], ["Ga", 0.6667, 0.3333, 0.1083], ["Ga", 0.8333, 0.6667, 0.1083], ["Ga", 0.8333, 0.1667, 0.1083], ["N", 0.1667, 0.6667, 0.1216], ["N", 0.3333, 1.0, 0.1216], ["N", 0.1667, 0.1667, 0.1216], ["N", 0.3333, 0.5, 0.1216], ["N", 0.5, 0.8333, 0.1216], ["N", 0.5, 0.3333, 0.1216], ["N", 0.6667, 0.6667, 0.1216], ["N", 0.8333, 1.0, 0.1216], ["N", 0.6667, 0.1667, 0.1216], ["N", 0.8333, 0.5, 0.1216], ["N", 0.0, 0.8333, 0.1216], ["N", 1.0, 0.3333, 0.1216], ["Ga", 0.1667, 0.6667, 0.1624], ["Ga", 0.3333, 1.0, 0.1624], ["Ga", 0.1667, 0.1667, 0.1624], ["Ga", 0.3333, 0.5, 0.1624], ["Ga", 0.5, 0.8333, 0.1624], ["Ga", 0.5, 0.3333, 0.1624], ["Ga", 0.6667, 0.6667, 0.1624], ["Ga", 0.8333, 1.0, 0.1624], ["Ga", 0.6667, 0.1667, 0.1624], ["Ga", 0.8333, 0.5, 0.1624], ["Ga", 0.0, 0.8333, 0.1624], ["Ga", 1.0, 0.3333, 0.1624], ["N", 0.0, 0.5, 0.1758], ["N", 0.1667, 0.8333, 0.1758], ["N", 0.0, 0.0, 0.1758], ["N", 0.1667, 0.3333, 0.1758], ["N", 0.3333, 0.6667, 0.1758], ["N", 0.3333, 0.1667, 0.1758], ["N", 0.5, 0.5, 0.1758], ["N", 0.6667, 0.8333, 0.1758], ["N", 0.5, 0.0, 0.1758], ["N", 0.6667, 0.3333, 0.1758], ["N", 0.8333, 0.6667, 0.1758], ["N", 0.8333, 0.1667, 0.1758], ["Ga", 0.0, 0.5, 0.2165], ["Ga", 0.1667, 0.8333, 0.2165], ["Ga", 0.0, 0.0, 0.2165], ["Ga", 0.1667, 0.3333, 0.2165], ["Ga", 0.3333, 0.6667, 0.2165], ["Ga", 0.3333, 0.1667, 0.2165], ["Ga", 0.5, 0.5, 0.2165], ["Ga", 0.6667, 0.8333, 0.2165], ["Ga", 0.5, 0.0, 0.2165], ["Ga", 0.6667, 0.3333, 0.2165], ["Ga", 0.8333, 0.6667, 0.2165], ["Ga", 0.8333, 0.1667, 0.2165], ["N", 0.1667, 0.6667, 0.2299], ["N", 0.3333, 1.0, 0.2299], ["N", 0.1667, 0.1667, 0.2299], ["N", 0.3333, 0.5, 0.2299], ["N", 0.5, 0.8333, 0.2299], ["N", 0.5, 0.3333, 0.2299], ["N", 0.6667, 0.6667, 0.2299], ["N", 0.8333, 1.0, 0.2299], ["N", 0.6667, 0.1667, 0.2299], ["N", 0.8333, 0.5, 0.2299], ["N", 0.0, 0.8333, 0.2299], ["N", 1.0, 0.3333, 0.2299], ["H", 0.3333, 1.0, 0.2512], ["H", 0.1667, 0.1667, 0.2512], ["H", 0.3333, 0.5, 0.2512], ["H", 0.5, 0.8333, 0.2512], ["H", 0.6667, 0.6667, 0.2512], ["H", 0.6667, 0.1667, 0.2512], ["H", 0.8333, 0.5, 0.2512], ["H", 0.0, 0.8333, 0.2512], ["H", 1.0, 0.3333, 0.2512], ["O", 0.8445, 0.6634, 0.9621], ["O", 0.871, 0.9444, 0.8493], ["O", 0.1525, 0.6835, 0.7376], ["Y", 0.6208, 0.0844, 0.7614], ["Al", 0.432, 0.9649, 0.8877], ["Y", 0.9918, 0.3525, 0.8667], ["O", 0.2629, 0.4625, 0.9191], ["O", 0.9895, 0.684, 0.6881], ["Y", 0.1601, 0.1674, 0.7062], ["O", 0.9729, 0.0834, 0.7338], ["O", 0.1854, 0.532, 0.866], ["O", 0.6688, 0.6328, 0.7781], ["Al", 0.816, 0.6331, 0.7626], ["Al", 0.9941, 0.9639, 0.7545], ["O", 0.6373, 0.9808, 0.8354], ["O", 0.395, 0.5781, 0.7845], ["O", 0.9929, 0.4729, 0.6256], ["Y", 0.9948, 0.4664, 0.7241], ["Y", 0.6356, 0.8658, 0.874], ["O", 0.8414, 0.1861, 0.9605], ["O", 0.3707, 0.2957, 0.728], ["O", 0.4017, 0.8063, 0.8726], ["O", 0.6152, 0.8601, 0.7849], ["O", 0.5452, 0.2097, 0.6752], ["Y", 0.7156, 0.2256, 0.6505], ["O", 0.7694, 0.2598, 0.7337], ["O", 0.61, 0.0301, 0.8969], ["Al", 0.3355, 0.9841, 0.9483], ["Al", 0.4682, 0.6535, 0.6357], ["Y", 0.5942, 0.3118, 0.7184], ["O", 0.3522, 0.1712, 0.6241], ["O", 0.9982, 0.1433, 0.6723], ["O", 0.9079, 0.7888, 0.7417], ["Y", 0.7139, 0.7077, 0.9326], ["O", 0.1544, 0.2886, 0.9618], ["O", 0.6839, 0.843, 0.9631], ["Y", 0.2039, 0.3692, 0.8024], ["Y", 0.0089, 0.6642, 0.6435], ["Y", 0.5052, 0.3689, 0.6502], ["O", 0.3525, 0.8733, 0.6893], ["O", 0.9631, 0.489, 0.9039], ["O", 0.9995, 0.2576, 0.8246], ["Y", 0.8371, 0.1315, 0.7074], ["Y", 0.792, 0.6707, 0.7019], ["Al", 0.3992, 0.5976, 0.9388], ["O", 0.5222, 0.6967, 0.8395], ["O", 0.334, 0.3977, 0.8396], ["O", 0.0583, 0.4285, 0.7657], ["O", 0.0068, 0.5059, 0.9625], ["O", 0.6501, 0.9778, 0.7289], ["O", 0.4884, 0.515, 0.622], ["O", 0.1761, 0.8478, 0.9627], ["O", 0.9696, 0.9843, 0.6206], ["Y", 0.0138, 0.6678, 0.935], ["Y", 0.1711, 0.8512, 0.712], ["O", 0.3613, 0.818, 0.8075], ["O", 0.7833, 0.9112, 0.9109], ["Y", 0.8401, 0.0496, 0.8119], ["O", 0.1749, 0.0226, 0.7436], ["O", 0.9651, 0.2059, 0.8994], ["O", 0.7493, 0.8258, 0.6878], ["O", 0.5388, 0.0402, 0.6241], ["Y", 0.5371, 0.8375, 0.6965], ["Y", 0.2188, 0.7191, 0.8448], ["O", 0.1579, 0.4141, 0.7058], ["Y", 0.8491, 0.5641, 0.8725], ["Y", 0.9095, 0.7818, 0.8217], ["Y", 0.8041, 0.9344, 0.6504], ["Y", 0.1544, 0.1312, 0.6422], ["O", 0.4894, 0.518, 0.9574], ["O", 0.3383, 0.6738, 0.9615], ["O", 0.7355, 0.6218, 0.843], ["O", 0.8988, 0.3408, 0.6805], ["O", 0.7729, 0.5118, 0.7356], ["Y", 0.917, 0.4197, 0.7999], ["Y", 0.3667, 0.2365, 0.8617], ["Y", 0.1019, 0.3855, 0.6598], ["O", 0.879, 0.7079, 0.9067], ["O", 0.1839, 0.8494, 0.6246], ["O", 0.0288, 0.7332, 0.8505], ["Y", 0.6836, 0.0093, 0.9375], ["O", 0.4304, 0.0758, 0.8617], ["O", 0.3191, 0.6481, 0.6228], ["O", 0.2807, 0.2441, 0.7855], ["O", 0.9036, 0.6151, 0.791], ["O", 0.5144, 0.6781, 0.7313], ["O", 0.695, 0.0331, 0.6704], ["O", 0.3163, 0.9431, 0.9139], ["O", 0.9483, 0.9526, 0.7898], ["Y", 0.3939, 0.489, 0.7053], ["O", 0.5411, 0.3203, 0.8298], ["O", 0.4457, 0.6401, 0.6716], ["O", 0.191, 0.0183, 0.6793], ["O", 0.8458, 0.6759, 0.6251], ["O", 0.2004, 0.1442, 0.895], ["Al", 0.5178, 0.8242, 0.8168], ["O", 0.5942, 0.4802, 0.6907], ["Y", 0.9792, 0.0196, 0.8893], ["Y", 0.6244, 0.1859, 0.837], ["Al", 0.3277, 0.1792, 0.7574], ["Y", 0.313, 0.2898, 0.9288], ["O", 0.1354, 0.3005, 0.6218], ["Y", 0.2397, 0.6509, 0.775], ["Y", 0.0293, 0.3569, 0.9351], ["O", 0.7435, 0.1925, 0.7977], ["O", 0.2936, 0.3198, 0.6706], ["O", 0.4963, 0.0033, 0.9618], ["O", 0.1304, 0.5545, 0.813], ["O", 0.6256, 0.8041, 0.6232], ["O", 0.8268, 0.3767, 0.847], ["Al", 0.5572, 0.6965, 0.7666], ["Y", 0.3661, 0.9969, 0.6529], ["O", 0.5211, 0.6894, 0.9113], ["Y", 0.3756, 0.5453, 0.8763], ["Y", 0.5479, 0.5135, 0.818], ["O", 0.6646, 0.3529, 0.6238], ["O", 0.4564, 0.394, 0.8934], ["O", 0.4742, 0.1556, 0.7539], ["O", 0.3413, 0.1444, 0.9597]]}, "definitions": "The barrier for holes is the channel's valence edge less the insulator's, and that for electrons is the insulator's conduction edge less the channel's. By our own rule, the glass's valence edge passes over one filled level for every 20 anions, which in oxides usually puts it 0.2 to 0.7 eV under the highest, and with nitrogen can put it further. Its conduction edge passes over up to as many empty levels that are spread over fewer than ten atoms.", "run_times": ["r²SCAN and HSE06 on the channel's crystal (4 atoms): 11 s on 16 vCPUs (Intel Xeon).", "melt, quench and vibrations of the glass with PET-MAD, 6 runs (100 atoms): 1,628 to 1,835 s each on 4 vCPUs (AMD EPYC, Intel Xeon).", "r²SCAN relaxation of the glass in the DFT code, 6 runs (100 atoms): 88 to 340 s each on 16 vCPUs (AMD EPYC, Intel Xeon).", "levels of the glass in the DFT code, once with HSE06 and twice with dielectric-dependent PBE0, 6 runs (100 atoms): 212 to 380 s each on 16 vCPUs (AMD EPYC, Intel Xeon).", "melt and quench of the insulator on the channel with PET-MAD, 10 runs (287 atoms): 1,288 to 1,955 s each on 16 vCPUs (AMD EPYC).", "r²SCAN relaxation of the stack in the DFT code, 10 runs (377 atoms): 424 to 1,446 s each on 16 vCPUs (AMD EPYC, Intel Xeon)."]}